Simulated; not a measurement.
{"formula": "Rb3NdTb2S6", "space_group": "C2/m", "property": "relaxed structure and formation energy", "method": {"name": "r²SCAN+rVV10", "program": "our DFT code"}, "notes": ["A learned potential took the relaxation's first steps, and DFT finished it. No distortion of lower symmetry was looked for, except any that an order of spins or orbitals brings, so the crystal may be unstable against one.", "The hull is built from a list of measured and predicted phases of these elements, in the same method. Most of those were relaxed by a learned potential and then loosely by DFT, which in a few left the potential's cell as it was.", "A label such as Rb1 counts that element's sites, in the structure's order.", "The formation energy is relative to bcc Rb, double hcp Nd, hcp Tb (taken without spin, though weak 5d moments would lower that metal by about 20 meV per atom in r²SCAN with 4f frozen) and orthorhombic S₈.", "Our list of phases has no other structure of this formula, so none was compared.", "Nd and Tb are calculated as trivalent, with their 4f electrons held in the core, so those moments and levels are left out. Their PAW files are pslibrary's, regenerated with an added f projector that was set by agreement with VASP.", "Holding 4f in the core leaves false steps in formation energy from one lanthanide to the next. The energy above the hull mostly cancels these steps. A frozen 4f shell overstates the lanthanides' contraction. In our r²SCAN tests against measured cells, insulators' volumes were typically 2% too large with Pr or Nd and 1 to 2% too small with Dy to Tm, against 0.5% too large with Y, La or Lu.", "The gap in r²SCAN+rVV10 is usually too narrow, but the 4f levels that are left out, above all Pr's and Tb's, can really lie inside a wide gap, and make the real one narrower still."], "values": {"formation_energy_eV_per_atom": -2.161, "energy_above_hull_meV_per_atom": 3, "band_gap_eV": 2.56, "gap_is_direct": false, "least_direct_gap_eV": 2.89, "density_g_per_cm3": 4.54, "volume_Å3_per_atom": 27.78, "magnetic_order_without_4f_moments": "none", "dimensions_of_bonding": 3, "is_polar": false, "nearest_neighbours_Å": {"Tb–S": 2.78, "Nd–S": 2.85, "Rb–S": 3.27}, "neighbours": {"Rb1": "6 S (2 at 3.27 and 4 at 3.33 Å) [RbS₆ octahedron, angles 76 to 104°]", "Rb2": "6 S (2 at 3.28, 2 at 3.32 and 2 at 3.33 Å) [RbS₆ octahedron, angles 76 to 104°]", "Nd": "6 S at 2.85 Å [NdS₆ octahedron, angles 85 to 95°]", "Tb": "6 S at 2.78 Å [TbS₆ octahedron, angles 85 to 94°]", "S1": "2 Tb at 2.78 Å, 1 Nd at 2.85 Å and 3 Rb (1 at 3.27 and 2 at 3.32 Å)", "S2": "2 Tb at 2.78 Å, 1 Nd at 2.85 Å and 3 Rb (1 at 3.28 and 2 at 3.33 Å)"}, "lowest_mixture_of_other_formulas": [{"formula": "RbTbS2", "space_group": "R-3m", "share_of_atoms": 0.667, "formation_energy_eV_per_atom": -2.179, "structure_is_from": "the Materials Project"}, {"formula": "RbNdS2", "space_group": "R-3m", "share_of_atoms": 0.333, "formation_energy_eV_per_atom": -2.133, "structure_is_from": "the Materials Project"}], "energy_above_that_mixture_meV_per_atom": 3}, "structure": {"cell": {"a": 7.108, "b": 12.312, "c": 7.98, "beta": 107.28}, "sites": [["Rb", "2a", 0, 0, 0], ["Rb", "4g", 0, 0.3347, 0], ["Nd", "2d", 0, 0.5, 0.5], ["Tb", "4h", 0, 0.1668, 0.5], ["S", "4i", 0.2244, 0, 0.6961], ["S", "8j", 0.236, 0.3295, 0.6965]], "relaxed_in": "r²SCAN+rVV10", "before_relaxation": {"source": "a calculated one from the Alexandria database", "space_group": "C2/m", "cell": {"a": 7.173, "b": 12.424, "c": 8.068, "beta": 107.24}, "sites": [["Rb", "2a", 0, 0, 0], ["Rb", "4g", 0, 0.3341, 0], ["Nd", "2d", 0, 0.5, 0.5], ["Tb", "4h", 0, 0.1667, 0.5], ["S", "4i", 0.2241, 0, 0.694], ["S", "8j", 0.235, 0.3297, 0.6941]]}}, "notes_on_the_results": {"notes": ["Through its 6 S, Nd shares edges with 6 Tb. Through its 6 S, Tb shares edges with 3 Nd and 3 Tb. That count leaves out Rb.", "No moments survive from a start with parallel spins.", "The band gap is indirect, from Γ to the zone-boundary point k = (0, 1, 0). The least direct gap lies at a point near k = (0.5, 0.35, −0.47). Here k is in the reciprocal axes of the conventional cell."], "on_the_method": {"known_error": "On compounds with a large volume per atom in our tests, it missed measured formation enthalpies by 0.06 eV per atom and volumes by 1.7% on average. Its competing phases and elements may have used any of our builds. Put on one zero, their energies agreed within 0.13 meV per atom in nine of ten, but about one magnetic run in fifty ended in another state."}}, "run_times": {"relaxation_and_ground_state": ["The learned potential PET-OMat, first guess at the structure, which DFT may not use (12 atoms): 11 s on 4 vCPUs (AMD EPYC).", "Our DFT code, r²SCAN+rVV10 single point (12 atoms, 30 k-points, spin-polarised): 31 s on 4 vCPUs (Intel Xeon).", "Our DFT code, r²SCAN+rVV10 single point (12 atoms, 108 k-points): 13 s on 16 vCPUs (Intel Xeon).", "Our DFT code, r²SCAN+rVV10 relaxation (12 atoms, 30 k-points, 4 steps): 11 s on 16 vCPUs (Intel Xeon).", "Our DFT code, r²SCAN+rVV10 single point with band energies, 3 runs (12 atoms, 30 k-points): from 8 s (bands at 45 k-points) to 12 s (bands at 69 k-points) on 16 vCPUs (Intel Xeon), summing to 30 s.", "Together these used 17 vCPU-minutes."]}}